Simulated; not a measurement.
{"formula": "BaCaPt2Ga4", "space_group": "Amm2", "property": "optical response and colour of a metal", "method": {"name": "r²SCAN", "program": "dft", "known_error": "In our tests on 21 metals, its reflectance near 633 nm missed the measured one by 4 percentage points in the median, but by 19 to 28 in copper, TiN and AuAl₂, and in an earlier test by 38 in VN."}, "notes": ["The spectrum is that of independent particles, without local fields or spin–orbit coupling. The free electrons' damping isn't calculated, but taken as 0.1 eV. The transitions between bands are smeared by 0.1 eV, and their lifetimes, which would smooth peaks and dips, are left out.", "A reflectance is a flat surface's at normal incidence, and the colour is that of its mirror reflection in daylight. They and ε are means over polarisations. The film is free-standing and has that mean ε, and the sunlight is AM1.5G. The sphere is far smaller than the wavelength, and a value for a range is a mean over photon energy.", "The lowest plasmon is taken as the first energy at which ε₁ rises through zero with an ε₂ under 2, or under 5 if that zero is sharp. The strongest peak of energy loss can lie far higher. Over 8 eV ε₁ often grazes zero, so the plasmon can be many eV wide, and another zero could have counted. Its energy hasn't been tested against measurement."], "structure": {"cell": {"a": 7.438, "b": 4.191, "c": 11.241}, "sites": [["Ba", "2a", 0, 0, 0], ["Ca", "2b", 0.5, 0, 0.1053], ["Pt", "2a", 0, 0, 0.2733], ["Pt", "2b", 0.5, 0, 0.8332], ["Ga", "4c", 0.2019, 0, 0.7206], ["Ga", "4c", 0.3142, 0, 0.379]], "relaxed_in": "r²SCAN", "starting_structure": "a calculated one from the Open Quantum Materials Database"}, "values": {"unscreened_plasma_energy_of_free_electrons_eV": 3.92, "least_unscreened_plasma_energy_over_polarisations_eV": 3.56, "polarisation_of_plasmon_and_onset": "along b", "lowest_plasmon_eV": 12.41, "interband_onset_eV": null, "reflectance_percent": {"450 nm": 45, "550 nm": 52, "633 nm": 58, "650 nm": 59}, "permittivity_at_633_nm": {"ε1": -6.1, "ε2": 16}, "interband_ε2": {"0.5 eV": 60, "0.75 eV": 42, "1 eV": 29, "1.25 eV": 23, "1.5 eV": 22, "2 eV": 15, "3 eV": 9.9, "5 eV": 5.5}, "plasmonic_quality_−ε1/ε2_at_633_nm": 0.37, "colour_CIELAB": {"L*": 78, "a*": 3, "b*": 8, "C*": 8}, "sunlight_absorbed_by_an_opaque_piece_percent": 42, "daylight_through_a_10_nm_film_percent": 33, "width_of_hyperbolic_range_eV": 0.0, "absorption_of_a_small_sphere_in_water_um2_per_um3": {"400 to 700 nm": 22, "700 to 1350 nm": 6.2}, "mean_interband_ε2_from_800_to_2500_nm": 33}, "ground_state": {"method": "r²SCAN", "program": "dft", "energy_above_hull_meV_per_atom": 54, "magnetic_order": "none"}, "notes_on_the_results": {"notes": ["The free electrons' plasma energy is 3.92 eV (3.8 along a, 4.3 along b and 3.6 along c). The plasmon is given for light polarised along b, where the crystal conducts best. With the transitions between bands, the lowest plasmon lies at 12.41 eV, where that polarisation's ε₁ rises through zero and ε₂, with the free electrons' part, is 0.84.", "For light polarised along b, the ε₂ of the transitions between bands is already over 1 at 0.3 eV, the lowest energy that is looked at, so no onset is given. A clear window, in which it stays under 1 just above the plasmon, is looked for only where the plasmon lies under 5 eV.", "At 633 nm, by axis, ε is −5.4 + 14i along a, −9.2 + 21i along b and −3.6 + 14i along c. Depending on the polarisation, it reflects 57% along a, 64% along b and 54% along c, a contrast of 10 points.", "The absorption of a small sphere of it in water has no strong, clear peak between 0.5 and 5 eV, but rises to 79 μm² per μm³ by 5 eV. The sphere's plasmon needs ε₁ near −3.5 and a small ε₂.", "From 3.11 eV to 7.36 eV, ε₁ is negative for one polarisation and positive for another. But to count as hyperbolic it has to be larger in size than ε₂ in both, and no such range is 0.05 eV wide. Within that stretch it comes nearest at 5.12 eV, where ε is −2.3 + 4.5i along a, −2.5 + 6.2i along b and 1.9 + 5.0i along c."]}, "run_times": {"this_property": ["r²SCAN single point with independent-particle optics (8 atoms, 384 k-points, 126 bands, k·p interpolation between the k-points): 3.1 min on 4 vCPUs (AMD EPYC)."]}}